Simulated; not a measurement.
{"formula": "CrC6O6", "space_group": "Pnma", "property": "relaxed structure and ground state", "method": {"name": "B3LYP", "program": "dft", "in_general": "The crystal is relaxed with density functional theory in a plane-wave PAW code, using B3LYP, a hybrid functional that was fitted to molecules, with a fifth of exact exchange, with spin. DFT starts from a learned potential's guess (PET-MAD or PET-OMat) where that lies near the starting structure, and from the starting structure too where the guess goes far. A few collinear magnetic orders are tried wherever a moment survives, and the relaxation keeps the starting symmetry unless such an order lowers it. All this is at 0 K, for perfectly ordered crystals, without zero-point energy, spin–orbit coupling, a Hubbard U or long-range dispersion forces. Here r²SCAN relaxes each crystal first and searches its magnetic orders. B3LYP then relaxes it again on a coarser k-mesh, and its energy is corrected to the usual mesh by the change that r²SCAN shows between the two. In HSE06, where we tested it, that leaves an error of about 2 meV per atom in an insulator, and up to 20 in a metal. Where both functionals give a crystal no moments and a gap of over 0.15 eV, and r²SCAN shows that the coarser mesh displaces its structure, that is corrected in the same way."}, "caution": "Some of these results are doubtful; see the notes after them.", "structure": {"cell": {"a": 16.473, "b": 13.022, "c": 7.586}, "sites": [["Cr", "4c", 0.1274, 0.25, 0.0429], ["C", "4c", 0.0725, 0.25, 0.8195], ["C", "4c", 0.1824, 0.25, 0.266], ["C", "8d", 0.0546, 0.1459, 0.1274], ["C", "8d", 0.1999, 0.1456, 0.9583], ["O", "4c", 0.215, 0.25, 0.398], ["O", "4c", 0.5402, 0.25, 0.8128], ["O", "8d", -0.0113, 0.5844, 0.8226], ["O", "8d", 0.2571, 0.5838, 0.4081]], "relaxed_in": "B3LYP", "starting_structure": "a calculated one from the Materials Project", "before_relaxation": {"space_group": "Pnma", "cell": {"a": 11.506, "b": 10.864, "c": 6.204}, "sites": [["Cr", "4c", 0.1278, 0.25, 0.0609], ["C", "4c", 0.0393, 0.25, 0.804], ["C", "4c", 0.2177, 0.25, 0.3158], ["C", "8d", 0.0295, 0.1273, 0.1773], ["C", "8d", 0.224, 0.1256, 0.9426], ["O", "4c", 0.2726, 0.25, 0.4712], ["O", "4c", 0.4864, 0.25, 0.8535], ["O", "8d", 0.0311, 0.5528, 0.7538], ["O", "8d", 0.2192, 0.5491, 0.3697]]}}, "values": {"volume_Å3_per_atom": 31.29, "density_g_per_cm3": 0.9, "formation_energy_eV_per_atom": -0.826, "band_gap_eV": 5.34, "least_direct_gap_eV": 5.34, "magnetic_order": "none"}, "notes_on_the_results": {"notes": ["Relaxed CrC₆O₆: space group Pnma, 52 atoms in the primitive cell, 31.29 Å³ per atom, 0.90 g/cm³", "Neighbours: Cr has 6 C at 1.92 Å [CrC₆ octahedron]. C1, C2, C3 and C4 have 1 O at 1.14 Å and 1 Cr at 1.92 Å (O–C–Cr 180°). O1, O2, O3 and O4 have 1 C at 1.14 Å.", "The strongest bonds, judged by their lengths, form separate CrC₆O₆ groups, and the shortest contact between those is O–O at 3.50 Å.", "DFT ends in this structure both from the starting structure and from a learned potential's guess. Those two relaxations were in r²SCAN, from whose result B3LYP went on.", "Formation energy: −0.826 eV per atom, from antiferromagnetic bcc Cr (space group Im-3m), graphite (space group P6_3/mmc) and O₂ molecules.", "Magnetism: no moments. No lower state with moments came from a search in r²SCAN, or from a start with high spins in B3LYP.", "r²SCAN had relaxed the crystal to 15.49 Å³ per atom.", "Band gap (B3LYP): 5.34 eV, direct, at Γ. On this structure r²SCAN's gap is 4.16 eV, and direct."], "on_the_method": {"caveats": ["Its layers, chains or molecules are all but unbound in this functional, so its volume probably depends on where the relaxation stopped."]}}, "run_times": {"this_calculation": ["The learned potential PET-OMat, first guess at the structure, which DFT may not use (52 atoms): 15 s on 4 vCPUs (AMD EPYC).", "r²SCAN single point, 3 runs (52 atoms): from 17 s (12 k-points, spin-polarised) to 19 s (45 k-points) on 16 vCPUs (AMD EPYC), summing to 53 s.", "r²SCAN single point (52 atoms, 2 k-points): 19 s on 4 vCPUs (Intel Xeon).", "r²SCAN relaxation, 4 runs (52 atoms): from 11 s (12 k-points, 2 steps) to 23 s (12 k-points, 8 steps) on 16 vCPUs (AMD EPYC), summing to 64 s.", "B3LYP single point, 2 runs (52 atoms, 4 k-points): 25 s and 55 s (spin-polarised) on 16 vCPUs (AMD EPYC).", "PBEsol+U single point (52 atoms, 4 k-points, spin-polarised): 18 s on 4 vCPUs (Intel Xeon).", "B3LYP single point (52 atoms, 4 k-points, spin-polarised): 4.7 min on 16 vCPUs (AMD EPYC).", "B3LYP relaxation, 2 runs (52 atoms): 40 s (2 k-points, 2 steps) and 3.6 min (4 k-points, 15 steps) on 16 vCPUs (AMD EPYC).", "r²SCAN single point with band energies, 2 runs (52 atoms, 8 k-points): 28 s (bands at 27 k-points) and 40 s (bands at 8 k-points) on 16 vCPUs.", "B3LYP single point with band energies (52 atoms, 4 k-points, bands at 2 k-points): 51 s on 32 vCPUs (AMD EPYC).", "Together these used 4.1 vCPU-hours."]}}